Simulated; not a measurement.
{"material": "PtPb₄ on InAlAs₂(001)", "family": "metallic compounds on III–V and II–VI semiconductors", "design": {"semiconductor": "InAlAs2", "face": "(001)", "contact": "PtPb4"}, "name": "PtPb₄ on InAlAs₂(001)", "semiconductor": "InAlAs2", "semiconductor_face": "(001)", "contact": "PtPb4", "contact_structure": "relaxed from COD 1539051", "contact_space_group": "P4/nbm", "spin": "none, so any magnetic order is left out", "terminating_element": null, "segregated_element": null, "method": "Periodic cells of alternating semiconductor and contact, each with two interfaces and its own orientation of the contact, which takes the strain. The learned potential PET-MAD chose each cell's endings and arrangement. Our DFT code then relaxed all but the semiconductor's middle in r²SCAN (with that build's own PAW datasets, at 570 eV). That build's own runs of the bulk crystals set its energies and levels against tables of the crystals' lattices, energies of formation and HSE06 band edges. Those tables and the comparison with measurements were made beforehand, with older builds of our DFT code. The potential searched the cell twice, on slabs with 6 and with 12 Å of the contact, and the first structure was kept unless the second was over 0.02 J/m² lower by that potential. A barrier joins r²SCAN's Fermi level to the bulk's HSE06 band edges through the electrostatic potential in that middle, with spin–orbit coupling in the valence edge. It and the interface energy are means of the cell's two interfaces. The interface energy is against the bulk semiconductor and the strained contact, whose strain energy is the learned potential's, at the chemical potentials given, which are in the middle of any range that is left free, and against the pure element for any added atoms. That with no reservoir has each cell at the potentials that favour it least, of those that the two crystals allow with the difference between the two mixed elements held as given. A relaxation has settled once its forces are under 0.12 eV/Å and the next step promises under 0.03 eV, or once they are under 0.35 eV/Å and two steps have gained under 0.03 eV.", "check_against_measurements": {"summary": "This method failed its comparison with measurements on such contacts. Against 47 published barriers of cleanly laid contacts on III–V crystals, nearly all pure metals and two on an antimony-covered face, it was 0.30 eV off (root mean square), and 0.19 eV too low on average. The difference between two contacts on one crystal was 0.22 eV off, which is worse than the 0.17 eV of predicting none, though the difference between two semiconductors under one metal did beat that. These compounds, the ordered alloys and interface energies are unchecked. So these values are this method's, and aren't known to be a real contact's.", "properties": {}}, "notes": ["with one cell, the barrier is that of the arrangement found, and another search could give a different one", "arsenic's chemical potential is against its layers as r²SCAN relaxed them, which lie much further apart than in grey arsenic", "every interface is clean and at 0 K; the search lets the outer 3 to 4 Å of each crystal mix, which for a reactive metal can take up most or all of the contact, as that may be only 11 Å thick", "the search is short and can miss the lowest arrangement, and the barriers have no image lowering or band bending", "the k-mesh is shifted to leave out the zone's centre, so states at a band's very edge aren't sampled; a negative barrier means that the Fermi level lies in the band, and its size is rough", "VASP supplied the band edges' small steps from the k-mesh to the true extrema, and the spin–orbit shift", "the two mixed elements' chemical potentials differ as the energies of formation of InAs and AlAs do, or as nearly as the contact allows", "InAlAs₂ is an ordered crystal, which stands for the alloy with equal parts"], "caution": "Some of these results are doubtful; see the notes after them.", "electron_barrier_eV": 0.69, "hole_barrier_eV": 0.67, "hse06_band_gap_eV": 1.36, "interface_energy_J_per_m2": 0.84, "interface_energy_with_no_reservoir_J_per_m2": 1.01, "values_are": "means over the cells", "cells_without_a_result": 0, "barrier_standard_error_eV": 0.14, "barrier_standard_error_is": "from the 0.14 eV by which such a contact's cells usually scatter", "chemical_potentials_against_the_elements_eV": {"In": -0.37, "Al": -0.85, "As": -0.37, "Pt": -0.42, "Pb": -0.1}, "cells": [{"contact_face": "(001)", "contact_strains_percent": [-2.5, -2.5], "area_angstrom2": 86.3, "formula": "Al20As39In24Pb48Pt12", "electron_barrier_eV": 0.69, "hole_barrier_eV": 0.67, "interface_energy_J_per_m2": 0.84, "depth_of_the_deepest_atom_whose_bonding_differs_from_the_bulks_angstrom": 4.5, "k_mesh": [4, 4, 1], "largest_force_eV_per_angstrom": 0.046, "relaxation_settled": true, "thickest_mixed_layer_angstrom": 0.0, "contact_atoms": 60, "contact_atoms_over_3.6_angstrom_from_the_semiconductors": 46, "structure_from_the_learned_potential": {"lattice_angstrom": [[4.156, 8.311, 0.0], [-8.311, 4.156, 0.0], [2.941, -2.333, 44.255]], "species": ["Pb", "Pb", "Pb", "Pb", "Pb", "Pb", "Pb", "Pb", "Pt", "Pt", "Pt", "Pt", "Pb", "Pb", "Pb", "Pb", "Pb", "Pb", "Pb", "Pb", "As", "As", "As", "As", "In", "In", "In", "In", "Al", "Al", "Al", "Al", "Al", "As", "As", "As", "As", "As", "In", "In", "In", "In", "In", "As", "As", "As", "As", "As", "Al", "Al", "Al", "Al", "Al", "As", "As", "As", "As", "As", "In", "In", "In", "In", "In", "As", "As", "As", "As", "As", "Al", "Al", "Al", "Al", "Al", "As", "As", "As", "As", "As", "In", "In", "In", "In", "In", "As", "As", "As", "As", "As", "Al", "Al", "Al", "Al", "Al", "As", "As", "As", "As", "As", "In", "In", "In", "In", "In", "Pb", "Pb", "Pb", "Pb", "Pb", "Pb", "Pb", "Pb", "Pt", "Pt", "Pt", "Pt", "Pb", "Pb", "Pb", "Pb", "Pb", "Pb", "Pb", "Pb", "Pb", "Pb", "Pb", "Pb", "Pb", "Pb", "Pb", "Pb", "Pt", "Pt", "Pt", "Pt", "Pb", "Pb", "Pb", "Pb", "Pb", "Pb", "Pb", "Pb"], "cartesian_positions_angstrom": [[1.638, 8.818, -15.51], [-2.648, 3.923, -15.503], [0.731, 4.122, -15.476], [-7.369, 4.834, -15.579], [-4.751, 10.166, -15.469], [-4.554, 6.77, -15.448], [-1.203, 6.933, -15.412], [-1.34, 10.32, -15.433], [-0.875, 2.291, -13.944], [1.185, 6.475, -13.881], [-4.992, 4.38, -13.907], [-2.964, 8.588, -13.807], [2.858, 8.247, -12.307], [-3.134, 2.87, -12.248], [-5.337, 9.005, -12.262], [-0.348, 4.681, -12.129], [-3.388, 6.206, -12.12], [-6.781, 6.049, -12.472], [-0.602, 8.059, -12.215], [-2.385, 10.961, -12.159], [-0.278, 2.042, -8.506], [-3.842, 10.421, -8.396], [-0.186, 6.072, -8.857], [-3.901, 6.409, -8.805], [2.252, 6.498, -9.77], [-6.278, 5.584, -9.607], [-1.289, 10.964, -9.199], [-2.74, 1.282, -9.502], [-4.146, 4.468, -7.321], [-4.132, 8.282, -7.229], [-0.018, 0.025, -7.097], [-0.017, 4.175, -7.284], [-0.003, 8.053, -7.39], [-6.178, 4.19, -5.884], [-6.241, 8.304, -5.918], [1.998, 8.291, -5.898], [-2.11, 4.152, -5.938], [-2.021, 8.304, -5.932], [-2.078, 10.389, -4.298], [-6.233, 6.233, -4.298], [2.078, 6.233, -4.298], [-2.078, 2.078, -4.298], [-2.078, 6.233, -4.298], [-4.156, 2.078, -2.695], [-4.156, 6.233, -2.695], [-4.156, 10.389, -2.695], [0.0, 2.078, -2.695], [-0.0, 6.233, -2.695], [-4.156, 4.156, -1.348], [-4.156, 8.311, -1.348], [0.0, 0.0, -1.348], [0.0, 4.156, -1.348], [0.0, 8.311, -1.348], [-6.233, 4.156, 0.0], [-6.233, 8.311, 0.0], [2.078, 8.311, 0.0], [-2.078, 4.156, 0.0], [-2.078, 8.311, 0.0], [-2.078, 10.389, 1.603], [-6.233, 6.233, 1.603], [2.078, 6.233, 1.603], [-2.078, 2.078, 1.603], [-2.078, 6.233, 1.603], [-4.156, 2.078, 3.206], [-4.156, 6.233, 3.206], [-4.156, 10.389, 3.206], [0.0, 2.078, 3.206], [-0.0, 6.233, 3.206], [-4.156, 4.156, 4.554], [-4.156, 8.311, 4.554], [0.0, 0.0, 4.554], [0.0, 4.156, 4.554], [0.0, 8.311, 4.554], [-6.234, 4.15, 5.904], [-6.235, 8.299, 5.909], [2.075, 8.3, 5.904], [-2.076, 4.156, 5.904], [-2.077, 8.309, 5.909], [-2.08, 2.072, 7.494], [-2.072, 6.233, 7.512], [2.062, 6.222, 7.51], [-6.242, 6.22, 7.515], [-2.077, 10.388, 7.512], [-4.154, 6.22, 9.12], [-4.146, 2.094, 9.116], [-0.016, 2.043, 9.118], [-4.163, 10.37, 9.115], [-0.004, 6.232, 9.138], [0.028, 8.339, 10.464], [-4.157, 8.295, 10.457], [-0.032, 4.121, 10.455], [-4.134, 4.159, 10.485], [4.135, 8.276, 10.474], [-2.073, 8.294, 11.804], [2.064, 4.141, 11.797], [-6.236, 4.133, 11.822], [-2.081, 4.135, 11.877], [2.085, 8.295, 11.871], [-1.468, 6.243, 13.38], [1.44, 6.188, 13.361], [-2.133, 10.356, 13.428], [-6.347, 6.229, 13.412], [-1.979, 2.055, 13.569], [0.186, 1.67, 15.952], [-3.764, 10.726, 15.924], [-4.588, 5.947, 15.872], [-4.33, 2.57, 15.883], [1.732, 4.687, 16.078], [-1.757, 7.819, 16.067], [-1.56, 4.447, 16.206], [1.52, 8.077, 16.191], [-6.225, 4.158, 17.477], [-4.168, 8.319, 17.526], [-0.008, 6.249, 17.84], [-2.104, 2.087, 17.831], [-2.576, 10.134, 19.136], [-5.761, 6.504, 19.13], [-0.238, 0.472, 19.276], [-3.942, 3.702, 19.265], [2.39, 5.74, 19.31], [-2.413, 6.741, 19.301], [-0.484, 3.877, 19.427], [0.455, 8.607, 19.429], [1.782, 4.621, 22.435], [-4.448, 2.551, 22.409], [-4.659, 5.966, 22.383], [1.629, 8.011, 22.455], [-3.675, 10.665, 22.388], [-1.65, 4.461, 22.453], [-1.797, 7.848, 22.432], [0.273, 1.609, 22.411], [-6.243, 4.16, 24.028], [-0.006, 6.232, 24.053], [-4.164, 8.311, 24.039], [-2.088, 2.077, 24.036], [-2.557, 10.109, 25.636], [-0.486, 3.87, 25.668], [-5.773, 6.514, 25.645], [0.473, 8.591, 25.672], [2.352, 5.741, 25.683], [-3.876, 3.699, 25.628], [-2.37, 6.712, 25.664], [-0.29, 0.465, 25.645]]}, "structure_relaxed_in_r2scan": {"lattice_angstrom": [[4.156, 8.311, 0.0], [-8.311, 4.156, 0.0], [2.978, -2.277, 44.134]], "species": ["Pb", "Pb", "Pb", "Pb", "Pb", "Pb", "Pb", "Pb", "Pt", "Pt", "Pt", "Pt", "Pb", "Pb", "Pb", "Pb", "Pb", "Pb", "Pb", "Pb", "As", "As", "As", "As", "In", "In", "In", "In", "Al", "Al", "Al", "Al", "Al", "As", "As", "As", "As", "As", "In", "In", "In", "In", "In", "As", "As", "As", "As", "As", "Al", "Al", "Al", "Al", "Al", "As", "As", "As", "As", "As", "In", "In", "In", "In", "In", "As", "As", "As", "As", "As", "Al", "Al", "Al", "Al", "Al", "As", "As", "As", "As", "As", "In", "In", "In", "In", "In", "As", "As", "As", "As", "As", "Al", "Al", "Al", "Al", "Al", "As", "As", "As", "As", "As", "In", "In", "In", "In", "In", "Pb", "Pb", "Pb", "Pb", "Pb", "Pb", "Pb", "Pb", "Pt", "Pt", "Pt", "Pt", "Pb", "Pb", "Pb", "Pb", "Pb", "Pb", "Pb", "Pb", "Pb", "Pb", "Pb", "Pb", "Pb", "Pb", "Pb", "Pb", "Pt", "Pt", "Pt", "Pt", "Pb", "Pb", "Pb", "Pb", "Pb", "Pb", "Pb", "Pb"], "cartesian_positions_angstrom": [[1.625, 8.824, -15.519], [-2.614, 3.92, -15.459], [0.78, 4.081, -15.468], [-7.387, 4.755, -15.555], [-4.726, 10.171, -15.475], [-4.584, 6.764, -15.397], [-1.204, 6.898, -15.399], [-1.339, 10.278, -15.443], [-0.879, 2.27, -13.936], [1.183, 6.488, -13.926], [-4.985, 4.325, -13.927], [-2.951, 8.572, -13.805], [2.88, 8.214, -12.308], [-3.18, 2.851, -12.228], [-5.391, 8.961, -12.331], [-0.402, 4.656, -12.173], [-3.328, 6.156, -12.097], [-6.738, 6.057, -12.543], [-0.603, 8.038, -12.202], [-2.432, 10.951, -12.146], [-0.279, 2.05, -8.519], [-3.812, 10.43, -8.407], [-0.171, 6.083, -8.854], [-3.931, 6.418, -8.78], [2.284, 6.359, -9.797], [-6.292, 5.642, -9.667], [-1.244, 11.007, -9.247], [-2.713, 1.2, -9.534], [-4.182, 4.476, -7.314], [-4.127, 8.299, -7.224], [-0.004, 0.03, -7.12], [-0.02, 4.18, -7.277], [0.022, 7.998, -7.335], [-6.188, 4.187, -5.867], [-6.241, 8.31, -5.91], [2.019, 8.298, -5.89], [-2.124, 4.153, -5.94], [-2.009, 8.31, -5.925], [-2.078, 10.389, -4.298], [-6.233, 6.233, -4.298], [2.078, 6.233, -4.298], [-2.078, 2.078, -4.298], [-2.078, 6.233, -4.298], [-4.156, 2.078, -2.695], [-4.156, 6.233, -2.695], [-4.156, 10.389, -2.695], [0.0, 2.078, -2.695], [0.0, 6.233, -2.695], [-4.156, 4.156, -1.348], [-4.156, 8.311, -1.348], [0.0, 0.0, -1.348], [0.0, 4.156, -1.348], [0.0, 8.311, -1.348], [-6.233, 4.156, 0.0], [-6.233, 8.311, 0.0], [2.078, 8.311, 0.0], [-2.078, 4.156, 0.0], [-2.078, 8.311, 0.0], [-2.078, 10.389, 1.603], [-6.233, 6.233, 1.603], [2.078, 6.233, 1.603], [-2.078, 2.078, 1.603], [-2.078, 6.233, 1.603], [-4.156, 2.078, 3.206], [-4.156, 6.233, 3.206], [-4.156, 10.389, 3.206], [0.0, 2.078, 3.206], [0.0, 6.233, 3.206], [-4.156, 4.156, 4.554], [-4.156, 8.311, 4.554], [0.0, 0.0, 4.554], [0.0, 4.156, 4.554], [0.0, 8.311, 4.554], [-6.234, 4.153, 5.905], [-6.234, 8.309, 5.909], [2.076, 8.302, 5.905], [-2.076, 4.16, 5.905], [-2.078, 8.31, 5.909], [-2.08, 2.075, 7.497], [-2.07, 6.234, 7.519], [2.064, 6.228, 7.521], [-6.236, 6.228, 7.513], [-2.081, 10.389, 7.514], [-4.156, 6.227, 9.118], [-4.15, 2.097, 9.108], [-0.011, 2.052, 9.108], [-4.161, 10.38, 9.12], [-0.005, 6.23, 9.14], [0.02, 8.343, 10.464], [-4.16, 8.301, 10.464], [-0.029, 4.117, 10.466], [-4.138, 4.16, 10.48], [4.132, 8.295, 10.476], [-2.075, 8.289, 11.81], [2.067, 4.163, 11.808], [-6.237, 4.148, 11.824], [-2.086, 4.143, 11.868], [2.077, 8.316, 11.861], [-1.464, 6.238, 13.406], [1.483, 6.219, 13.405], [-2.2, 10.358, 13.43], [-6.218, 6.248, 13.435], [-2.056, 2.07, 13.575], [0.143, 1.65, 15.966], [-3.788, 10.751, 15.981], [-4.571, 5.903, 15.978], [-4.339, 2.547, 15.944], [1.71, 4.607, 16.097], [-1.754, 7.882, 16.091], [-1.571, 4.452, 16.173], [1.525, 8.044, 16.166], [-6.24, 4.158, 17.575], [-4.177, 8.318, 17.56], [-0.01, 6.237, 17.832], [-2.125, 2.082, 17.845], [-2.541, 10.107, 19.177], [-5.823, 6.547, 19.188], [-0.262, 0.443, 19.3], [-3.922, 3.761, 19.302], [2.402, 5.8, 19.283], [-2.431, 6.701, 19.27], [-0.464, 3.859, 19.4], [0.405, 8.619, 19.397], [1.773, 4.577, 22.366], [-4.493, 2.522, 22.375], [-4.627, 5.946, 22.361], [1.688, 7.988, 22.373], [-3.706, 10.688, 22.352], [-1.711, 4.496, 22.398], [-1.772, 7.888, 22.384], [0.292, 1.656, 22.366], [-6.258, 4.181, 23.996], [0.0, 6.214, 23.965], [-4.166, 8.3, 23.982], [-2.093, 2.092, 23.942], [-2.512, 10.083, 25.521], [-0.434, 3.852, 25.603], [-5.798, 6.531, 25.594], [0.405, 8.625, 25.528], [2.387, 5.819, 25.558], [-3.843, 3.731, 25.565], [-2.382, 6.649, 25.579], [-0.332, 0.455, 25.565]]}}], "notes_on_the_results": {"notes": ["the search could add or remove atoms at the chemical potentials given, as if from a reservoir, and the interface energy includes what that gained; had the two crystals been their only source, with pure elements left over or the alloy's proportions shifted, the same cells would give 1.01 J/m², or less if those elements reacted in turn", "along (001) this ordered alloy is a stack of pure planes, and the search tried only three of each face's four endings, so which parent compound's layer meets the contact, and a surplus of up to a plane, may come from that limit or from only a slight preference"]}, "run_times": ["structure search with the learned potential PET-MAD, 2 runs (141 to 146 atoms): 488 to 775 s each on 16 vCPUs (AMD EPYC).", "structure search with the learned potential PET-MAD (143 atoms): 686 s on 16 vCPUs (Intel Xeon).", "r²SCAN relaxation of a contact's cell in our DFT code (143 atoms): 597 s on 32 vCPUs (Intel Xeon).", "r²SCAN single point of a contact's cell in our DFT code (143 atoms): 306 s on 60 vCPUs (Intel Xeon).", "r²SCAN single point of the bulk semiconductor in our DFT code (4 atoms): 5 s on 16 vCPUs (Intel Xeon).", "r²SCAN single points of the bulk references in our DFT code, 5 runs (1 to 10 atoms): 6 to 22 s each on 8 vCPUs (AMD EPYC, Intel Xeon).", "r²SCAN single points of the bulk references in our DFT code, 2 runs (1 to 2 atoms): 4 to 7 s each on 16 vCPUs (AMD EPYC)."]}